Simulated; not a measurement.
{"formula": "Ba2ZnIn4Ga3", "space_group": "P-4m2", "property": "Bader charges", "method": {"name": "r²SCAN, with Bader's analysis of the density", "program": "our DFT code", "known_error": "In our tests on over 100 crystals, our DFT code's and VASP's mean charges of an element differed by 0.01 e in the median, and by about 0.3 e at most, in perchlorates, where our DFT code's match a calculation with all the electrons."}, "notes": ["Sites are numbered by element in the order of the structure's list, and are given only where an element's atoms differ by 0.05 e or more.", "A Bader charge is not an oxidation state: in a salt it's usually smaller, and in an alloy it also counts how the atoms share the space.", "Our own script averages the atoms' charges, and gives any maximum of the density on a bond between two like atoms of a non-metal or metalloid to those atoms.", "Electrons between the atoms, as in an electride, count as an atom's unless the density has a maximum there."], "values": {"mean_charges_e": {"Ba": 1.24, "Zn": -0.25, "In": -0.22, "Ga": -0.45}, "charges_of_unlike_sites_e": {"In1": -0.13, "In2": -0.12, "In3": -0.31, "Ga1": -0.34, "Ga2": -0.51}, "mean_basin_volumes_Å3": {"Ba": 28.2, "Zn": 21.4, "In": 27.3, "Ga": 24.4}}, "structure": {"cell": {"a": 4.769, "c": 11.444}, "sites": [["Ba", "2g", 0, 0.5, 0.2436], ["Zn", "1a", 0, 0, 0], ["In", "1c", 0.5, 0.5, 0.5], ["In", "1d", 0, 0, 0.5], ["In", "2g", 0, 0.5, 0.8751], ["Ga", "1b", 0.5, 0.5, 0], ["Ga", "2g", 0, 0.5, 0.6365]], "relaxed_in": "r²SCAN", "starting_structure": "a calculated one from the Alexandria database"}, "ground_state": {"method": "r²SCAN", "program": "our DFT code", "energy_above_hull_meV_per_atom": 25, "magnetic_order": "none"}, "run_times": {"this_property": ["Our DFT code, r²SCAN single point with Bader charges (10 atoms, 384 k-points): 53 s on 4 vCPUs (AMD EPYC)."]}}